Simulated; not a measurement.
{"formula": "Yb2Co3O8", "space_group": "C2", "property": "refractive index and optical absorption", "method": {"name": "r²SCAN+U by independent particles, moved to HSE06's gap, without excitons, local fields, phonons or spin–orbit coupling", "program": "dft", "known_error": "We have no test on compounds of ytterbium, and in our tests on 54 other crystals with direct gaps over 1.2 eV, it missed the refractive index measured below the gap by 3% on average."}, "notes": ["Spin–orbit coupling, which is left out, splits a partly filled f shell, and may change the gap and this spectrum markedly.", "HSE06 can hold up moments and open a false gap in a compound that is really a metal, as many with one d electron or a mixed valence are.", "The onsets share the error of HSE06's gap. In our tests on 44 magnetic insulators of 3d metals, HSE06 missed the measured gap, mostly an edge of absorption, by 0.7 eV on average, and was usually too wide.", "Coordinates of k are in the reciprocal axes of the conventional cell.", "The remaining notes are on the crystal's structure and ground state.", "The crystal's structure is within 0.1 Å of space group C2/m.", "r²SCAN binds trivalent Yb too weakly, by about 0.6 eV for each Yb atom beyond its usual error, and divalent YbCl₂ by 0.4, in our tests against measurement. It also puts Yb's filled 4f levels too high, which narrows the gap of a compound of divalent Yb or closes it.", "Beside the open 4f shell of trivalent Ce, Eu or Yb, the gap in r²SCAN+U usually opens at the 4f levels, and was 4 to 8 times too narrow in our tests on five oxides.", "r²SCAN+U can choose the wrong magnetic order, or give one to a crystal that really has none.", "With a U, an order of the d orbitals can distort a crystal far more than it really does."], "caution": "Some of these results are doubtful; see the notes after them.", "values": {"refractive_index_at_long_wavelengths": 2.33, "electronic_permittivity": 5.43, "refractive_index_at_589_nm": 2.5, "refractive_index_at_589_nm_by_polarisation": {"nearly perpendicular to the ab plane": 2.42, "at 7° from a": 2.53, "along b": 2.55}, "birefringence_at_long_wavelengths": 0.085, "birefringence_at_589_nm": 0.127, "abbe_number": null, "onset_of_direct_absorption_at_1_per_μm_eV": 2.52, "onset_above_band_gap_eV": 0.04, "onset_of_direct_absorption_at_10_per_μm_eV": 2.67, "direct_absorption_at_589_nm_per_μm": 0, "efficiency_of_an_ideal_solar_cell_0.5_μm_thick_by_direct_absorption_percent": 11.8}, "structure": {"cell": {"a": 10.569, "b": 5.756, "c": 4.919, "beta": 110.66}, "sites": [["Yb", "4c", 0.2237, 0, 0.6698], ["Co", "2a", 0, 0.2531, 0], ["Co", "2a", 0, 0.7623, 0], ["Co", "2b", 0, 0.5026, 0.5], ["O", "4c", 0.0997, 0.5083, 0.9078], ["O", "4c", 0.1046, 0.0009, 0.9487], ["O", "4c", 0.1077, 0.7251, 0.3904], ["O", "4c", 0.1107, 0.2792, 0.4011]], "relaxed_in": "r²SCAN+U (U = 2.3 eV on Co)", "starting_structure": "a guess, made by putting other elements into another crystal's structure, and relaxing or resizing it with learned potentials"}, "ground_state": {"method": "r²SCAN+U", "program": "dft", "energy_above_hull_meV_per_atom": 45, "magnetic_order": "ferromagnetic", "kind_of_order_is_decided_in_this_method": false}, "notes_on_the_results": {"notes": ["The shift to HSE06's gap, of 1.99 eV, is probably set by d or f levels. It would then be false for the other transitions, and this spectrum far from the real one.", "Every transition is moved up by 1.99 eV, which makes the least direct gap 2.52 eV, as in HSE06. The band gap in HSE06 is 2.48 eV, and without phonons nothing is absorbed between the two.", "The transition across r²SCAN+U's least direct gap, at a point near k = (0.48, 0, −0.53), is forbidden or nearly so: its Kane energy 2|p|²/m is under 0.01 eV. No transition at that point up to 3.0 eV higher has a mean Kane energy of 1 eV.", "The polarisations' onsets lie close together: their spread, from where one reaches 1 per μm to where all do, is 0.03 eV.", "Up to 10 eV, the mean ε₂, smoothed by 0.1 eV, has peaks of 1.9 at 2.7 eV, 2.4 at 3.4 eV and 5.8 at 6.7 eV.", "The mean index rises by 0.4303 from 656 to 486 nm, for an Abbe number of 3.5, which doesn't count, since the crystal absorbs at or near those wavelengths.", "Sunlight (AM1.5G) offers 6.5 mA/cm² above the band gap of 2.48 eV, of which a film 500 nm thick on a mirror, with no reflection at its front, absorbs 5.9. With only the radiative loss of a perfect absorber with that gap, a film's efficiency would be 11.8%. That is as uncertain as the absorption near the edge.", "The shift exceeds the gap that it corrects, so the strength of the absorption near the edge is uncertain. Where that absorption is strong, the index is uncertain too, even at long wavelengths. In a magnet one shift for all transitions is crude, and those within an ion's own shell, which colour many such crystals, are missing. r²SCAN+U misplaces the f levels of Yb, so the transitions from or to them are unreliable.", "The remaining notes are on the crystal's structure and ground state.", "The crystal's relaxation began in space group C2/m with 13 atoms in the primitive cell, and didn't keep that symmetry.", "The magnetic order is undecided, since the lowest states are too close to rank with confidence."]}, "run_times": {"this_property": ["r²SCAN+U relaxation, with its SCF unconverged (52 atoms, 96 k-points, spin-polarised): 1.7 h on 16 vCPUs (Intel Xeon).", "r²SCAN+U relaxation (52 atoms, 96 k-points, spin-polarised, 4 steps): 2.8 h on 32 vCPUs (AMD EPYC).", "HSE06 single point with band energies (13 atoms, 60 k-points, bands at 8 k-points, spin-polarised): 37 min on 16 vCPUs (Intel Xeon).", "r²SCAN+U single point with independent-particle optics, 2 runs (13 atoms, 384 k-points, spin-polarised): 15 min (1 k-point for the optics, 42 empty bands) and 37 min (59 empty bands, k·p interpolation between the k-points) on 16 vCPUs (Intel Xeon).", "Together these used 142 vCPU-hours."]}}